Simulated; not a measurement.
{"formula": "Cu2InAlSe4", "space_group": "I-4", "property": "point defect", "of": {"defect": "Sn on In's site"}, "method": {"name": "HSE06 supercell at one k-point, with the atoms held where r²SCAN left them after a search in PBEsol, and corrected for its size", "program": "VASP 6.6.1, with our DFT code for the band gap and the permittivities, and pydefect 0.10.1 for the correction"}, "notes": ["Charges from +1 to −1 were calculated, in a supercell of 48 atoms whose images lie 10.7 Å apart. There, at one mean-value k-point, away from Γ, VASP relaxed ten defect structures with PBEsol, and then, with r²SCAN, the best at each charge that the defect held. A relaxation stops, often at its first step in the second functional, once it is predicted to gain under 4 meV more in the first or 8 meV in the second, and that gain is counted. One that runs out of steps may have up to 50 meV left. The size correction (after Kumagai and Oba) uses a static permittivity of 10.8 to 11.3 by axis.", "Only the nearest neighbours are listed, so longer bonds may be left out.", "The remaining notes are on the crystal's structure and ground state.", "r²SCAN puts Cu's and Ag's filled d levels too high, so such a compound's gap is typically 0.6 to 1.1 eV too narrow, and can close."], "caution": "Some of these results are doubtful; see the notes after them.", "values": {"host_band_gap_eV": 1.47, "stable_charges": [1, 0, -1], "transition_levels": [{"charges": "+1/0", "above_valence_band_eV": 1.09, "below_conduction_band_eV": 0.37}, {"charges": "0/-1", "above_valence_band_eV": 1.4, "below_conduction_band_eV": 0.07}]}, "structure": {"cell": {"a": 5.697, "c": 11.364}, "sites": [["Cu", "2a", 0, 0, 0], ["Cu", "2c", 0, 0.5, 0.25], ["In", "2b", 0, 0, 0.5], ["Al", "2d", 0, 0.5, 0.75], ["Se", "8g", 0.2337, 0.2368, 0.8681]], "relaxed_in": "r²SCAN", "starting_structure": "a calculated one from the Materials Project"}, "ground_state": {"method": "r²SCAN", "program": "our DFT code", "energy_above_hull_meV_per_atom": 4, "magnetic_order": "none"}, "notes_on_the_results": {"notes": ["VASP then ran HSE06 on three of the defect's structures and on the perfect cell, with the atoms held. Those are the states that were stable in r²SCAN or might become so, and the hybrid hasn't tested any other charge. The valence-band top is the perfect cell's highest level, moved by r²SCAN's step from its k-point to the true top, and the gap of 1.5 eV is HSE06's by our DFT code.", "As the Fermi level rises through the gap, the defect's charge goes from +1 to 0, then −1. (+1/0) lies 1.09 eV above the valence-band top and 0.37 eV below the conduction-band bottom. (0/−1) lies 1.40 eV above the valence-band top and 0.07 eV below the conduction-band bottom.", "Counting from the valence-band top, the study from r²SCAN's energies, in the same gap, has (+1/0) at 1.08 eV; (0/−1) at 1.46 eV.", "At a charge of +1, it has 4 Se at 2.60 Å, where In had 4 Se at 2.61 Å. At a charge of 0, with one unpaired electron and 81% of the atoms' spin on one Sn and four Se, it has 4 Se at 2.73 Å, where In had 4 Se at 2.61 Å. At a charge of −1, it has 4 Se at 2.84 Å, where In had 4 Se at 2.61 Å.", "The level (0/−1) lies so near the conduction-band bottom that the charge −1 may not be stable."], "on_the_method": {"known_error": "Twenty donors' levels were 0.13 eV from measured ones on average, but the eight deeper than 0.1 eV were 0.3 off and the worst 1.2."}}, "run_times": {"this_property": ["Our DFT code, r²SCAN single point (8 atoms, 4×4×4 k-mesh): 9 s on 4 vCPUs (Intel Xeon Platinum 8488C).", "Our DFT code, HSE06 single point (8 atoms, 75 k-points): 30 s on 16 vCPUs (Intel Xeon).", "Our DFT code, r²SCAN single point with band energies (8 atoms, 5×5×5 k-mesh, bands at 4 k-points): 11 s on 4 vCPUs (Intel Xeon 6975P-C).", "Our DFT code, r²SCAN DFPT Γ-point phonons, permittivity and Born charges with their ground state (8 atoms, 200 k-points, further k-points of its own for the field's response): 2.2 min on 16 vCPUs (AMD EPYC).", "pydefect, finite-size charge corrections, 18 runs: 1 to 2 s each on 4 vCPUs (AMD EPYC), summing to 32 s.", "Its runs, timed or not, include those on the perfect crystal, and the semilocal search for the defect's structures."]}}